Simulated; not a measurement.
{"formula": "MnPd", "space_group": "P4/mmm", "property": "relaxed structure and ground state", "method": {"name": "vdW-DF3-opt2", "program": "VASP 6.6.1", "in_general": "The crystal is relaxed with density functional theory in VASP, a plane-wave PAW code, using vdW-DF3-opt2, a nonlocal van der Waals functional, with spin. DFT starts from a learned potential's guess (PET-MAD or PET-OMat) where that lies near the starting structure, and from the starting structure too where the guess goes far. A few collinear magnetic orders are tried wherever a moment survives, and the relaxation keeps the starting symmetry unless such an order lowers it. All this is at 0 K, for perfectly ordered crystals, without zero-point energy, spin–orbit coupling or a Hubbard U. VASP gives the energies, forces and stresses, and our own optimiser moves the atoms and the cell, with the stress corrected for the finite cutoff.", "caveats": ["This functional's exchange is a GGA's, which makes a magnetic insulator's gap far too narrow, or closes it. In our test rev-vdW-DF2 gave NiCl₂ 1.0 eV, where HSE06 gave 4.2."]}, "notes": ["This functional's exchange is a GGA's, which makes a magnetic insulator's gap far too narrow, or closes it. In our test rev-vdW-DF2 gave NiCl₂ 1.0 eV, where HSE06 gave 4.2."], "structure": {"cell": {"a": 2.777, "c": 3.682}, "sites": [["Mn", "1a", 0, 0, 0], ["Pd", "1d", 0.5, 0.5, 0.5]], "relaxed_in": "vdW-DF3-opt2", "starting_structure": "a calculated one from the Materials Project", "before_relaxation": {"space_group": "Pm-3m", "cell": {"a": 3.11}, "sites": [["Mn", "1a", 0, 0, 0], ["Pd", "1b", 0.5, 0.5, 0.5]]}}, "values": {"volume_Å3_per_atom": 14.19, "density_g_per_cm3": 9.44, "formation_energy_eV_per_atom": -0.267, "band_gap_eV": 0.0, "magnetic_order": "antiferromagnetic", "net_spin_moment_μB_per_formula_unit": 0.0, "largest_atomic_spin_moment_μB": 3.68}, "measured": ["Measured at an unlisted temperature: a = 2.877 Å and c = 3.585 Å (Philosophical Magazine, Serie 8 16, 1063, 1967; COD 1522067). The relaxed volume is 4.3% smaller."], "notes_on_the_results": {"notes": ["Relaxed MnPd: space group P4/mmm, 2 atoms in the primitive cell, 14.19 Å³ per atom, 9.44 g/cm³", "The crystal began in space group Pm-3m with 2 atoms in the primitive cell, and lost some of that symmetry.", "Neighbours: Mn has 8 Pd at 2.69 Å and 4 Mn at 2.78 Å [cuboctahedron]. Pd has 8 Mn at 2.69 Å and 4 Pd at 2.78 Å [cuboctahedron].", "Formation energy: −0.267 eV per atom, from antiferromagnetic fcc Mn (space group Fm-3m, not its usual form) and fcc Pd (space group Fm-3m, ferromagnetic in vdW-DF3-opt2, unlike the real metal).", "Magnetism: antiferromagnetic, with no net moment. Spins are opposed in all of the Mn–Mn pairs at 2.78 Å and in none at 3.68 Å. The spins form alternating (110) layers, 2.0 Å apart. The moments within atomic spheres, whose radii are about 0.4 of each atom's shortest bond and so grow with it, are Mn ±3.68 μB.", "This is the lowest state found from seven collinear starts. On the structure relaxed from parallel spins, rougher runs with fewer k-points give the states these energies in meV per Mn, by the share of Mn–Mn pairs that are opposed: all at 3.09 Å, −70; this order (2/3 at 3.09 Å), −47; half at 3.09 Å, −27; 1/3 at 3.09 Å, −26; parallel, 0. With each relaxed and with the full k-points, this state lies 299 meV per Mn below parallel spins. The order that is lowest in the list was relaxed too, and ended clearly higher. The list leaves out further states, from −22 up.", "This order ends lower than in the list, after a relaxation that strains the crystal by up to 17.5%.", "Band gap (vdW-DF3-opt2): none, so it is a metal. Its electrons could fill whole bands, but these overlap the next by at least 1.47 eV. The density of states at the Fermi level, averaged over about 0.1 eV, is 0.19 per eV per atom."]}, "run_times": {"this_calculation": ["VASP, vdW-DF3-opt2 single point, 11 runs (spin-polarised, light settings): from 18 s (2 atoms, 128 k-points) to 2.9 min (8 atoms, 432 k-points) on 16 vCPUs, summing to 11 min.", "The learned potential PET-OMat, finite-difference Hessian to precondition DFT's relaxation, 6 runs: from 6 s (2 atoms) to 12 s (4 atoms) on 4 vCPUs (AMD EPYC), summing to 53 s.", "VASP, vdW-DF3-opt2 relaxation, 6 runs (spin-polarised): from 61 s (2 atoms, 1,458 k-points, 3 steps) to 13 min (4 atoms, 320 k-points, 8 steps) on 16 vCPUs, summing to 28 min.", "VASP, vdW-DF3-opt2 single point with band energies (4 atoms, 1,936 k-points, bands at 194 k-points, spin-polarised): 2.7 min on 16 vCPUs (AMD EPYC).", "Together these used 11 vCPU-hours."]}}